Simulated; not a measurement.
{"formula": "V6Ga2Al", "space_group": "P-1", "property": "plasma frequency and Fermi velocity", "method": {"name": "r²SCAN", "program": "The DFT code and BoltzTraP2 26.3.1", "known_error": "In our tests on 28 metals, its plasma frequencies missed the measured ones by 13% in the median and were mostly too high, most of all in the magnets Fe and FeSn, at 1.7 and 2.6 times the measured."}, "notes": ["BoltzTraP2 interpolated the bands from 2509 irreducible k-points. The sums over the Fermi surface are at 300 K, without spin–orbit coupling. The plasma frequency is Drude's, unscreened. All electrons are taken to have one mean free path λ, which isn't calculated. Correlations that make electrons heavier are left out."], "structure": {"cell": {"a": 2.584, "b": 6.643, "c": 7.345, "alpha": 101.58, "beta": 91.91, "gamma": 93.9}, "sites": [["V", "2i", 0.2415, 0.659, 0.1055], ["V", "2i", 0.3994, 0.994, 0.6699], ["V", "2i", 0.4488, 0.3416, 0.2273], ["Ga", "2i", 0.0547, 0.313, 0.5593], ["Al", "1a", 0, 0, 0]], "relaxed_in": "r²SCAN", "starting_structure": "a calculated one from the Alexandria database"}, "values": {"plasma_frequency_eV": 2.93, "rms_fermi_velocity_1e5_m_per_s": 2.46, "resistivity_times_mean_free_path_1e-16_ohm_m2": 15.4, "lowest_plasma_frequency_eV": 2.43, "highest_plasma_frequency_eV": 3.44, "resistivity_times_mean_free_path_along_best_axis_1e-16_ohm_m2": 12.5, "resistivity_times_mean_free_path_along_worst_axis_1e-16_ohm_m2": 19.7}, "ground_state": {"method": "r²SCAN", "program": "dft", "energy_above_hull_meV_per_atom": 79, "magnetic_order": "none"}, "notes_on_the_results": {"notes": ["The plasma frequency is 3.44 eV at 8° from a, 2.82 at 8° from the normal to the ab plane and 2.43 at 5° from b, with a root mean square of 2.93. On their own k-mesh, these sums have 0.74 states per eV and atom at the Fermi level.", "The resistivity times λ is 12.5 × 10⁻¹⁶ Ω m² at 10° from a, 15.5 at 13° from the normal to the ab plane and 19.7 at 8° from b, with a harmonic mean of 15.4."]}, "run_times": {"this_property": ["r²SCAN single point with band energies, 6 runs (9 atoms, 400 k-points): from 15 s (bands at 326 k-points) to 38 s (bands at 898 k-points) on 16 vCPUs, summing to 2.2 min.", "BoltzTraP2, band interpolation and Boltzmann transport, 3 runs (9 atoms, 7 bands): from 4 s (326 irreducible k-points) to 34 s (2,509 irreducible k-points) on 4 vCPUs (AMD EPYC), summing to 43 s.", "Together these used 38 vCPU-minutes."]}}